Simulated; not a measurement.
{"formula": "VN", "space_group": "Fm-3m", "property": "Bader charges", "method": {"name": "r²SCAN, with Bader's analysis of the density", "program": "our DFT code", "known_error": "In our tests on over 100 crystals, our DFT code's and VASP's mean charges of an element differed by 0.01 e in the median, and by about 0.3 e at most, in perchlorates, where our DFT code's match a calculation with all the electrons."}, "notes": ["A Bader charge is not an oxidation state: in a salt it's usually smaller, and in an alloy it also counts how the atoms share the space.", "Our own script averages the atoms' charges, and gives any maximum of the density on a bond between two like atoms of a non-metal or metalloid to those atoms.", "Electrons between the atoms, as in an electride, count as an atom's unless the density has a maximum there.", "The remaining notes are on the crystal's structure and ground state.", "A real form can lie above another if it is made at high pressure or temperature. DFT can also misrank two forms, as r²SCAN puts rutile above anatase, and hcp Co above bcc.", "r²SCAN can give a metal moments that are too large, or that the real one lacks, and can choose the wrong order."], "caution": "The crystal's structure or ground state is in some doubt; see the notes after the results.", "structure": {"cell": {"a": 4.148}, "sites": [["V", "4a", 0, 0, 0], ["N", "4b", 0.5, 0.5, 0.5]], "relaxed_in": "r²SCAN", "starting_structure": "a measured one from the Crystallography Open Database"}, "values": {"mean_charges_e": {"V": 1.7, "N": -1.7}, "mean_basin_volumes_Å3": {"V": 7.5, "N": 10.3}}, "ground_state": {"method": "r²SCAN", "program": "our DFT code", "energy_above_hull_meV_per_atom": 132, "magnetic_order": "antiferromagnetic"}, "notes_on_the_results": {"notes": ["The remaining notes are on the crystal's structure and ground state.", "The crystal lies 132 meV per atom above another structure of this formula, one from the Materials Project in space group P-6m2.", "In its magnetic order, a distortion strains the crystal by up to 2.0%, which is averaged out in the structure that is given."]}, "run_times": {"this_property": ["Our DFT code, r²SCAN single point with Bader charges (4 atoms, 6,912 k-points, spin-polarised): 32 s on 4 vCPUs (AMD EPYC)."]}}